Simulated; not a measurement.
{"formula": "Rh2AuIn", "space_group": "P4/mmm", "property": "magnetic ground state among collinear orders", "method": {"name": "r²SCAN", "program": "dft", "known_error": "On metals with no moment on V to Ni or in an f shell in our tests, it told rightly whether a magnet has a net moment or is an antiferromagnet in 4 of 7, gave moments to 7 of 18 that have no magnetic order, and made weak magnets' moments several times too large. Its competing phases and elements may have used any of our builds. Put on one zero, their energies agreed within 0.13 meV per atom in nine of ten, but about one magnetic run in fifty ended in another state."}, "notes": ["The moments are spins alone, and a site's is that within a sphere whose radius is about 0.4 of its atom's shortest bond.", "The values with spin–orbit coupling rest on a further run, with no atom moved and the spins started along c. All the others leave it out.", "The magnetic orders were compared without spin–orbit coupling, which is strong on Rh, and can change which is lowest."], "caution": "Some of these results are doubtful; see the notes after them.", "structure": {"cell": {"a": 4.419, "c": 3.283}, "sites": [["Rh", "2e", 0, 0.5, 0.5], ["Au", "1a", 0, 0, 0], ["In", "1c", 0.5, 0.5, 0]], "relaxed_in": "r²SCAN", "starting_structure": "a calculated one from the Alexandria database"}, "values": {"magnetic_order": "ferromagnetic", "kind_of_order_is_decided_in_this_method": true, "net_moment_μB_per_formula_unit": 0.69, "magnetisation_T": 0.13, "site_moments_μB": {"Rh": 0.34, "Au": 0.07}, "spin_polarisation_at_fermi_level_percent": -37, "with_spin_orbit": {"sizes_of_spin_moments_μB": {"Rh": 0.33}, "net_spin_moment_μB_per_formula_unit": 0.67}, "without_it_on_the_same_k_points": {"sizes_of_spin_moments_μB": {"Rh": 0.35}, "net_spin_moment_μB_per_formula_unit": 0.71}, "list_of_orders": [{"order": "parallel spins", "energy_meV_per_magnetic_atom": 0}, {"order": "no moments", "energy_meV_per_magnetic_atom": 8.2}]}, "ground_state": {"method": "r²SCAN", "program": "dft", "energy_above_hull_meV_per_atom": 82}, "notes_on_the_results": {"notes": ["By their coarse meshes of k-points, the list's energies can be several meV off.", "The polarisation is averaged over about 0.1 eV, and is negative since it favours the minority spin.", "DFT often gives a metal weak moments that the real one lacks, so this one's may not be real.", "This is the lowest state found from eight collinear starts. The list's distances and energies, per Rh, are from rougher runs with fewer k-points, on the structure relaxed from parallel spins. With the two compared states relaxed and with the full k-points, the best other state lies 8.6 meV per Rh higher."]}}